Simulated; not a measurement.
{"formula": "YCrWO6", "space_group": "P-31c", "property": "Bader charges", "method": {"name": "r²SCAN+U (U = 1 eV on Cr and 3 eV on W), with Bader's analysis of the density", "program": "our DFT code", "known_error": "In our tests on over 100 crystals, our DFT code's and VASP's mean charges of an element differed by 0.01 e in the median, and by about 0.3 e at most, in perchlorates, where our DFT code's match a calculation with all the electrons."}, "notes": ["A Bader charge is not an oxidation state: in a salt it's usually smaller, and in an alloy it also counts how the atoms share the space.", "Our own script averages the atoms' charges, and gives any maximum of the density on a bond between two like atoms of a non-metal or metalloid to those atoms.", "The values leave out spin–orbit coupling.", "The remaining notes are on the crystal's structure and ground state.", "In our tests on oxides, the gap in r²SCAN with a U missed measured ones by 0.5 eV on average, and was about as often too wide as too narrow.", "With spin–orbit coupling a gap in r²SCAN+U is usually too narrow, so it needn't be nearer the real one than the gap without.", "r²SCAN+U can choose the wrong magnetic order, or give one to a crystal that really has none."], "caution": "The crystal's structure or ground state is in some doubt; see the notes after the results.", "structure": {"cell": {"a": 5.1, "c": 9.722}, "sites": [["Y", "2b", 0, 0, 0], ["Cr", "2c", "1/3", "2/3", 0.25], ["W", "2d", "2/3", "1/3", 0.25], ["O", "12i", 0.0096, 0.3655, 0.6404]], "relaxed_in": "r²SCAN+U (U = 1 eV on Cr and 3 eV on W)", "starting_structure": "a calculated one from the Open Quantum Materials Database"}, "values": {"mean_charges_e": {"Y": 2.35, "Cr": 1.88, "W": 3.23, "O": -1.24}, "mean_basin_volumes_Å3": {"Y": 12.8, "Cr": 7.6, "W": 8.4, "O": 13.4}}, "ground_state": {"method": "r²SCAN+U", "program": "our DFT code", "energy_above_hull_meV_per_atom": 36, "magnetic_order": "ferromagnetic", "kind_of_order_is_decided_in_this_method": false}, "notes_on_the_results": {"notes": ["The remaining notes are on the crystal's structure and ground state.", "The crystal lies 36 meV per atom above another structure of this formula, one from OQMD in space group Pna2_1.", "The magnetic order is undecided, since the lowest states are too close to rank with confidence.", "The gap depends on the order: in r²SCAN+U and on the same k-points, another state, with opposed spins and no net moment, has a gap that is 0.13 eV wider."]}, "run_times": {"this_property": ["Our DFT code, r²SCAN+U single point with Bader charges (18 atoms, 256 k-points, spin-polarised): 20 s on 16 vCPUs (AMD EPYC)."]}}